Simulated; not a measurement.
{"formula": "Os2Si3", "space_group": "Pbcn", "property": "relaxed structure and ground state", "method": {"name": "RPBE", "program": "dft", "in_general": "The crystal is relaxed with density functional theory in a plane-wave PAW code, using RPBE, a GGA functional, with spin. DFT starts from a learned potential's guess (PET-MAD or PET-OMat) where that lies near the starting structure, and from the starting structure too where the guess goes far. A few collinear magnetic orders are tried wherever a moment survives, and the relaxation keeps the starting symmetry unless such an order lowers it. All this is at 0 K, for perfectly ordered crystals, without zero-point energy, spin–orbit coupling, a Hubbard U or long-range dispersion forces."}, "values": {"volume_Å3_per_atom": 14.42, "density_g_per_cm3": 10.71, "formation_energy_eV_per_atom": -0.413, "band_gap_eV": 0.85, "least_direct_gap_eV": 0.85, "magnetic_order": "none"}, "structure": {"cell": {"a": 11.281, "b": 9.056, "c": 5.644}, "sites": [["Os", "4c", 0, 0.0378, 0.25], ["Os", "4c", 0, 0.576, 0.25], ["Os", "8d", 0.2451, 0.1868, 0.2378], ["Si", "8d", 0.0738, 0.2055, 0.9437], ["Si", "8d", 0.1304, 0.3929, 0.3959], ["Si", "8d", 0.1814, 0.0634, 0.5907]], "relaxed_in": "RPBE", "starting_structure": "a calculated one from the Materials Project", "before_relaxation": {"space_group": "Pbcn", "cell": {"a": 11.195, "b": 8.966, "c": 5.598}, "sites": [["Os", "4c", 0, 0.0371, 0.25], ["Os", "4c", 0, 0.577, 0.25], ["Os", "8d", 0.2448, 0.1872, 0.2374], ["Si", "8d", 0.0745, 0.2043, 0.9418], ["Si", "8d", 0.1312, 0.3951, 0.397], ["Si", "8d", 0.1809, 0.0633, 0.5894]]}}, "notes_on_the_results": {"notes": ["Relaxed Os₂Si₃: space group Pbcn, 40 atoms in the primitive cell, 14.42 Å³ per atom, 10.71 g/cm³", "Neighbours: Os1 has 8 Si at 2.42 to 2.82 Å and 4 Os (2 at 2.90 and 2 at 3.08 Å). Os2 has 6 Si (2 at 2.36, 2 at 2.41 and 2 at 2.50 Å) and 4 Os (2 at 3.05 and 2 at 3.14 Å). Os3 has 7 Si at 2.39 to 2.55 Å and 4 Os (3 at 3.05 and 1 at 3.08 Å). Si1 has 5 Os at 2.41 to 2.60 Å and 3 Si (1 at 2.66, 1 at 2.75 and 1 at 2.84 Å). Si2 has 4 Os at 2.36 to 2.50 Å and 2 Si at 2.76 and 2.85 Å. Si3 has 5 Os at 2.39 to 2.82 Å and 4 Si at 2.66 to 2.85 Å.", "Formation energy: −0.413 eV per atom, from hcp Os (space group P6_3/mmc) and Si (space group Fd-3m).", "Magnetism: no moments survive from a start with parallel spins.", "Band gap (RPBE): 0.85 eV, direct, at Γ."]}, "run_times": {"this_calculation": ["The learned potential PET-MAD, first guess at the structure, which DFT may not use (40 atoms): 28 s on 4 vCPUs (AMD EPYC).", "RPBE single point, 2 runs (40 atoms): 35 s (64 k-points) and 1.7 min (16 k-points, spin-polarised) on 4 vCPUs.", "RPBE single point (40 atoms, 72 k-points): 11 s on 16 vCPUs (AMD EPYC).", "RPBE relaxation (40 atoms, 32 k-points, 6 steps): 14 s on 16 vCPUs (AMD EPYC).", "RPBE single point with band energies, 3 runs (40 atoms, 54 k-points): from 10 s (bands at 9 k-points) to 22 s (bands at 69 k-points) on 16 vCPUs (AMD EPYC), summing to 43 s.", "Together these used 29 vCPU-minutes."]}}